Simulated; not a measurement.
{"material": "amorphous Zr₆₂La₃₈ oxide", "nominal_atomic_percent": {"La": 13.52, "O": 64.41, "Zr": 22.06}, "how_its_cells_were_made": "The learned potential PET-MAD-S 1.6 cooled 6 melts of about 103 atoms (starting temperature 3800 to 4500 K) at 91 to 280 K/ps, with its pressure corrected to DFT's, to 45% of their starting temperature, and then to 300 K in a few ps. VASP, in r²SCAN+rVV10 without spin, then relaxed each glass's atoms and volume at 0 K. Springs kept the hot anions from pairing. So fast a quench leaves more disorder than a real glass has, and the composition may really crystallise or unmix.", "cell": "Number 3 of 6. One cell's values scatter about the glass's.", "atoms_in_the_cell": {"La": 14, "O": 67, "Zr": 23}, "structure": {"method": "A learned potential's quench, last relaxed in r²SCAN+rVV10 by our DFT code.", "cubic_cell_side_angstrom": 11.391, "positions_angstrom": {"La": [[0.19, 2.61, 11.38], [7.71, 7.66, 10.98], [6.43, 7.81, 4.76], [6.51, 11.22, 10.84], [10.1, 4.97, 8.48], [1.24, 5.39, 4.49], [6.19, 1.99, 7.71], [8.14, 11.37, 5.25], [0.34, 0.87, 3.21], [0.31, 10.0, 6.14], [3.13, 7.53, 6.94], [9.4, 4.83, 1.82], [6.36, 5.73, 7.95], [9.42, 9.04, 2.49]], "O": [[7.91, 1.31, 9.31], [7.26, 5.06, 0.27], [1.49, 9.14, 8.07], [2.12, 9.87, 10.47], [1.87, 7.12, 2.67], [7.34, 3.63, 2.41], [4.21, 8.52, 3.93], [4.43, 0.82, 0.44], [10.68, 0.79, 9.88], [5.87, 3.88, 6.16], [5.02, 3.79, 3.56], [3.16, 3.62, 8.9], [5.29, 9.14, 0.03], [5.46, 7.74, 6.94], [2.42, 3.82, 11.36], [2.16, 10.83, 4.67], [4.13, 8.9, 8.98], [10.56, 0.88, 5.21], [8.67, 10.11, 0.27], [2.44, 1.44, 1.94], [7.52, 1.73, 0.43], [4.75, 3.39, 1.01], [1.9, 0.47, 7.3], [7.84, 4.04, 8.57], [5.67, 2.94, 9.82], [0.44, 0.13, 0.84], [7.45, 9.35, 6.52], [0.18, 9.69, 3.42], [9.11, 4.63, 4.26], [9.6, 3.74, 10.65], [3.72, 9.95, 6.83], [7.19, 9.5, 9.13], [0.47, 6.44, 9.12], [10.16, 7.92, 6.64], [3.11, 9.81, 1.86], [3.46, 5.56, 5.42], [10.01, 2.37, 1.83], [8.45, 6.96, 8.81], [6.63, 5.91, 3.33], [9.0, 11.31, 3.04], [10.85, 2.58, 7.36], [0.66, 3.73, 9.22], [0.22, 5.07, 0.81], [5.85, 6.71, 9.97], [2.48, 1.09, 10.04], [8.33, 1.79, 6.73], [1.94, 3.57, 6.13], [3.42, 6.27, 8.96], [8.7, 8.23, 4.42], [10.73, 6.55, 3.34], [0.17, 3.22, 4.04], [9.65, 10.73, 7.32], [7.67, 5.98, 5.86], [4.96, 11.38, 8.87], [2.08, 7.04, 11.1], [3.67, 1.78, 4.34], [3.88, 2.07, 6.9], [6.78, 8.81, 2.46], [9.53, 7.05, 0.98], [6.15, 0.9, 2.8], [5.74, 0.03, 6.17], [8.21, 2.32, 4.37], [10.36, 9.19, 9.44], [4.78, 6.75, 1.16], [1.51, 7.98, 5.31], [10.78, 5.1, 6.12], [0.05, 8.77, 0.35]], "Zr": [[7.66, 3.28, 10.5], [3.86, 2.6, 10.63], [0.43, 6.94, 1.31], [4.51, 1.92, 2.45], [0.81, 8.29, 9.78], [8.12, 1.64, 2.35], [10.47, 10.54, 11.02], [2.93, 10.68, 8.77], [2.12, 8.94, 3.61], [4.18, 7.56, 10.47], [5.79, 4.98, 1.71], [9.58, 1.16, 8.18], [1.77, 2.57, 7.78], [9.57, 6.54, 5.13], [7.12, 4.21, 4.45], [4.91, 8.62, 1.98], [5.72, 9.73, 7.64], [3.98, 3.61, 5.42], [3.62, 0.33, 5.8], [1.99, 5.15, 9.91], [10.14, 2.95, 5.35], [8.88, 8.79, 7.92], [2.54, 11.28, 0.6]]}}, "density": {"method": "The volume that VASP's r²SCAN+rVV10 gave after the learned potential's quench.", "known_error": "It was 4% from the measured density (root mean square) in 45 oxide glasses and dense films.", "g_per_cm3": 5.75}, "thermal_conductivity": {"method": "Calculated by the harmonic theory of Allen and Feldman, in r²SCAN+rVV10 without spin, by our plane-wave PAW DFT code. That relaxed the cell's atoms again at its volume, to 0.003 eV/Å, and found its force constants by perturbation theory, at 500 eV and Γ. They were interpolated to 4×4×4 wavevectors, with the long-ranged forces of the Born charges. A mode's diffusivity sums its couplings to the others by the heat flux, and we gave that sum's delta function a Gaussian's standard deviation of 0.97 meV, which is four spacings of the lower half of the modes. The modes have Bose–Einstein statistics, and the structure is frozen at every temperature. Anharmonicity, the long free paths of sound waves, any electrons' heat and a film's interfaces are left out.", "known_error": "It usually reads low, and it failed its check on films. For about 55 bulk oxide glasses at room temperature, it gave a median 0.8 of the measured value, and 0.65 to 1.1 for eight in ten. About a quarter of those were measured as diffusivities, which we multiplied by our own heat capacities. For 19 oxide and nitride films the median was 0.8 too, but that range was 0.5 to 1.6, and it predicted the changes between one laboratory's films no better than assuming none. In–Zn and In–Ga–Zn oxides read 0.45 to 0.75, and no oxide of Hf or Zr could be checked. Other temperatures are nearly unchecked, and the cold values can be much lower still, as Si₃N₄'s was at 100 K.", "at_300_k_w_per_m_k": 0.844, "along_x_y_and_z_at_300_k_w_per_m_k": [0.832, 0.844, 0.856], "by_temperature_w_per_m_k": {"100 K": 0.432, "150 K": 0.597, "200 K": 0.712, "250 K": 0.79, "300 K": 0.844, "400 K": 0.908, "500 K": 0.942, "600 K": 0.962}}, "dielectric_response": {"method": "Perturbation theory in r²SCAN+rVV10 by our DFT code, on a shifted 2×2×2 mesh, with the ions' part from the harmonic modes at Γ. One soft mode can dominate that part in a cell.", "known_error": "These weren't themselves checked against measurements. In 356 oxide cells both constants were a median 2% above those of a method in VASP, whose static constant erred by about 25% against measured oxides. That one was 1.6 to 1.8 times too high for five of nine films with much La or Zr, and only 0.4 to 0.6 of the four highest measured constants, those of Nb₂O₅, SrTa₂O₆, LaLuO₃ and a bismuth borate.", "electronic_dielectric_constant": 4.43, "static_dielectric_constant": 22.1, "mean_born_charges_e": {"La": 4.24, "O": -2.57, "Zr": 4.91}}, "notes_on_the_results": {"remarks": ["2 of the 6 melts showed Bragg peaks at first, and ended amorphous only when cooled again, faster."]}, "run_times": ["r²SCAN+rVV10 relaxation, perturbation theory with a field and Allen–Feldman sums in our DFT code (104 atoms): 748 s on 16 vCPUs (AMD EPYC)."]}